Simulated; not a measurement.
{"formula": "Na2GaMoF8", "space_group": "Cmmm", "property": "relaxed structure and formation energy", "method": {"name": "r²SCAN+U (U = 2.7 eV on Mo)", "program": "dft", "known_error": "On oxides and halides with a U in our tests, it missed measured formation enthalpies by 0.03 eV per atom and volumes by 1% on average. Its competing phases and elements may have used any of our builds. Put on one zero, their energies agreed within 0.13 meV per atom in nine of ten, but about one magnetic run in fifty ended in another state."}, "notes": ["A learned potential took the relaxation's first steps, and DFT finished it. No distortion of lower symmetry was looked for, except any that an order of spins or orbitals brings, so the crystal may be unstable against one.", "The hull is built from a list of measured and predicted phases of these elements, in the same method. Most of those were relaxed by a learned potential and then loosely by DFT, which in a few left the potential's cell as it was.", "The energies of the metals with a U, and of O₂, F₂ and Cl₂, each have a shift that is fitted to measured formation enthalpies.", "In our tests on fluorides of Cr and Co, the method favoured the metal's higher valence by about 0.2 eV per metal atom, which bears on the energy above the hull.", "A label such as F1 counts that element's sites, in the structure's order.", "The formation energy is relative to bcc Na, α-Ga, Mo's fitted energy and F₂'s fitted energy.", "Our list of phases has no other structure of this formula, so none was compared.", "The gap in r²SCAN+U may be too narrow, but a U on Mo or W can also open a gap in a crystal that is really a metal.", "r²SCAN+U can choose the wrong magnetic order, or give one to a crystal that really has none."], "caution": "Some of these results are doubtful; see the notes after them.", "structure": {"cell": {"a": 6.929, "b": 7.147, "c": 6.398}, "sites": [["Na", "4k", 0, 0, 0.2415], ["Ga", "2b", 0.5, 0, 0], ["Mo", "2c", 0.5, 0, 0.5], ["F", "4g", 0.2363, 0, 0], ["F", "4h", 0.2088, 0, 0.5], ["F", "8n", 0, 0.3243, 0.2346]], "relaxed_in": "r²SCAN+U (U = 2.7 eV on Mo)", "before_relaxation": {"source": "a calculated one from the Alexandria database", "space_group": "Cmmm", "cell": {"a": 7.054, "b": 7.345, "c": 6.517}, "sites": [["Na", "4k", 0, 0, 0.242], ["Ga", "2b", 0.5, 0, 0], ["Mo", "2c", 0.5, 0, 0.5], ["F", "4g", 0.2375, 0, 0], ["F", "4h", 0.2085, 0, 0.5], ["F", "8n", 0, 0.3254, 0.2351]]}}, "values": {"formation_energy_eV_per_atom": -2.92, "energy_above_hull_meV_per_atom": 25, "band_gap_eV": 3.84, "gap_is_direct": false, "least_direct_gap_eV": 4.1, "density_g_per_cm3": 3.81, "volume_Å3_per_atom": 13.2, "magnetic_order": "ferromagnetic", "kind_of_order_is_decided_in_this_method": false, "net_moment_μB_per_formula_unit": 3.0, "dimensions_of_bonding": 3, "is_polar": false, "nearest_neighbours_Å": {"Ga–F": 1.83, "Mo–F": 2.02, "Na–F": 2.2}, "neighbours": {"Na": "6 F (2 at 2.20, 2 at 2.25 and 2 at 2.32 Å) [NaF₆ octahedron, angles 82 to 93°]", "Ga": "6 F (2 at 1.83 and 4 at 1.96 Å) [GaF₆ octahedron, angles 80 to 100°]", "Mo": "6 F (2 at 2.02 and 4 at 2.11 Å) [MoF₆ octahedron, angles 73 to 107°]", "F1": "1 Ga at 1.83 Å and 2 Na at 2.25 Å", "F2": "1 Mo at 2.02 Å and 2 Na at 2.20 Å", "F3": "1 Ga at 1.96 Å, 1 Mo at 2.11 Å and 1 Na at 2.32 Å"}, "shortest_distances_of_other_pairs_Å": {"Na–Na": 3.09, "Ga–Mo": 3.2, "Na–Ga": 3.79, "Na–Mo": 3.84}, "lowest_mixture_of_other_formulas": [{"formula": "Na3GaF6", "space_group": "P2_1/c", "share_of_atoms": 0.417, "formation_energy_eV_per_atom": -3.037, "structure_is_by_analogy": true}, {"formula": "MoF3", "space_group": "R-3c", "share_of_atoms": 0.333, "formation_energy_eV_per_atom": -2.795, "structure_is_from": "the Materials Project"}, {"formula": "NaGaF4", "space_group": "Pbcn", "share_of_atoms": 0.25, "formation_energy_eV_per_atom": -2.993, "structure_is_by_analogy": true}], "energy_above_that_mixture_meV_per_atom": 25}, "notes_on_the_results": {"notes": ["Another state ties with parallel spins, which are shown by convention.", "The lowest orders that were compared lie within 1 meV per magnetic atom of each other, so in this method the crystal would order only below about 10 K, if at all, unless other pairs of spins couple more strongly.", "Through its 6 F, Na shares edges with 2 Na, and corners with 4 Ga and 4 Mo. Through its 6 F, Ga shares edges with 2 Mo, and corners with 8 Na. Through its 6 F, Mo shares edges with 2 Ga, and corners with 8 Na.", "The magnetic order is undecided, since the lowest states are too close to rank with confidence.", "The gap depends on the order: in r²SCAN+U and on the same k-points, another state, with opposed spins and no net moment, has a gap that is 0.11 eV wider.", "Occupations of the d shells' natural orbitals, out of 1 for each spin, with U = 2.7 eV on Mo: Mo, majority 0.99, 0.98 × 2, 0.25, 0.20 and minority 0.22, 0.18, 0.10, 0.09, 0.06.", "The band gap runs from the top of the valence bands at Γ in the majority spin to the bottom of the conduction bands at Γ in the other. The least direct gap within one spin lies at Γ."]}, "run_times": {"relaxation_and_ground_state": ["The learned potential PET-MAD, first guess at the structure, which DFT may not use (12 atoms): 15 s on 4 vCPUs (AMD EPYC).", "r²SCAN+U single point, 10 runs: from 5 s (12 atoms, 72 k-points, spin-polarised) to 18 s (24 atoms, 32 k-points, spin-polarised, light settings) on 4 vCPUs, summing to 1.8 min.", "r²SCAN+U single point (24 atoms, 128 k-points, spin-polarised): 13 s on 16 vCPUs (Intel Xeon).", "r²SCAN+U relaxation (12 atoms, 72 k-points, spin-polarised, 6 steps): 10 s on 16 vCPUs (Intel Xeon).", "r²SCAN+U single point with band energies, 2 runs (12 atoms, 256 k-points, spin-polarised): 11 s (bands at 4 k-points) and 22 s (bands at 91 k-points) on 16 vCPUs.", "Together these used 23 vCPU-minutes."]}}